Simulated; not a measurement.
{"formula": "SrCa2N2", "space_group": "P-3m1", "property": "elastic stiffness", "method": {"name": "r²SCAN, from the stresses under strains of about 1% with the atoms relaxed, at 0 K", "program": "dft", "known_error": "In our tests of r²SCAN on semiconductors and insulators without moments, the bulk modulus was typically 6% from the measured one (167 crystals), and the shear modulus 4%, mostly too high (57)."}, "notes": ["The constants are the independent ones, in Voigt's notation, with x along a and y in the plane of a and b.", "The first three moduli are a polycrystal's, as Hill's means of Reuss's and Voigt's bounds, and they give the sound speeds and the Debye temperature. The hydrostatic bulk modulus is a single crystal's, in the limit of zero pressure. The minimum conductivity is Cahill's estimate of what vibrations alone would carry in the same solid fully disordered, at high temperature, and isn't the crystal's.", "An elastically stable crystal can still have unstable vibrations.", "The remaining notes are on the crystal's structure and ground state.", "The gap in r²SCAN is typically 20 to 30% too narrow, by our tests."], "caution": "Some of these results are doubtful; see the notes after them.", "structure": {"cell": {"a": 3.973, "c": 6.75}, "sites": [["Sr", "1a", 0, 0, 0], ["Ca", "2d", "1/3", "2/3", 0.3515], ["N", "2d", "1/3", "2/3", 0.7442]], "relaxed_in": "r²SCAN", "starting_structure": "a calculated one from the Alexandria database"}, "values": {"bulk_modulus_GPa": 70.3, "shear_modulus_GPa": 32.3, "young_modulus_GPa": 84.0, "poisson_ratio": 0.3, "elastically_stable": true, "elastic_constants_GPa": {"C11": 131, "C12": 53.7, "C13": 51.4, "C33": 79.4, "C44": 50.6, "C14": -28.7}, "density_g_per_cm3": 3.52, "hydrostatic_bulk_modulus_GPa": 67.9, "bulk_modulus_bounds_GPa": [67.9, 72.6], "shear_modulus_bounds_GPa": [24.4, 40.2], "universal_anisotropy_index": 3.3, "bulk_over_shear_modulus": 2.18, "young_moduli_along_x_y_z_GPa": [64.4, 64.4, 50.7], "linear_compressibilities_along_x_y_z_per_TPa": [2.99, 2.99, 8.72], "longitudinal_sound_speed_km_per_s": 5.67, "transverse_sound_speed_km_per_s": 3.03, "mean_sound_speed_km_per_s": 3.38, "debye_temperature_K": 381, "minimum_lattice_thermal_conductivity_W_per_m_K": 0.93}, "ground_state": {"method": "r²SCAN", "program": "dft", "energy_above_hull_meV_per_atom": 37, "magnetic_order": "none"}, "notes_on_the_results": {"notes": ["The crystal is so anisotropic that its polycrystal's shear modulus, and what follows from that, is only a rough guide."]}, "run_times": {"this_property": ["r²SCAN relaxation in a fixed cell for the elastic constants, 4 runs (5 atoms, 243 k-points): from 8 s to 9 s (both of those: 3 steps) on 4 vCPUs (AMD EPYC), summing to 35 s."]}}